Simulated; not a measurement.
{"formula": "MgP4", "space_group": "P2_1/c", "property": "Seebeck coefficient against doping and temperature", "of": {"carriers": "electrons"}, "method": {"name": "Boltzmann equation at a constant relaxation time, on HSE06's bands with spin–orbit coupling, as our own script fitted them to its levels and r²SCAN's", "program": "The DFT code and BoltzTraP2 26.3.1", "known_error": "In our tests on 16 doped crystals with gaps under 1 eV in r²SCAN, it missed 66 measured coefficients by 20 μV/K in the median, and nine in ten by under 70."}, "notes": ["Each mass is that of one parabolic band with as many electrons and the same conductivity or Seebeck coefficient.", "The values without an axis are for grains of all orientations side by side. In so low a symmetry the axes are the conductivity's principal ones, which are found anew at each doping and temperature.", "While one sign of carrier conducts, the coefficient depends on how the relaxation time changes with energy, and not on its length. The second set of values has scattering in proportion to the density of states, which in doped crystals missed measurements by more, nearly always falling short, and sometimes had the wrong sign.", "The highest power factor is sought among the dopings of 10¹⁷ to 10²¹ per cm³ that give the coefficient the carriers' own sign, and leave the Fermi level within 0.5 eV of the gap.", "Doping only moves the Fermi level in the static crystal's bands, which is crude at 10²¹ per cm³. Phonon drag and polarons are left out, and whether the crystal can be so doped or so heated isn't calculated."], "values": {"net_doping_per_cm3": [1e+18, 1e+19, 1e+20, 1e+21], "seebeck_coefficient_microvolt_per_K": {"300 K": [-471, -278, -114, -23], "600 K": [-566, -369, -183, -45], "900 K": [-612, -419, -227, -66]}, "seebeck_coefficient_with_scattering_by_density_of_states_microvolt_per_K": {"300 K": [-414, -222, -73, -16], "600 K": [-516, -321, -147, -31], "900 K": [-573, -380, -194, -44]}, "seebeck_coefficient_by_axis_microvolt_per_K": {"best conducting": {"300 K": [-477, -283, -120, -22], "600 K": [-572, -375, -187, -43], "900 K": [-618, -422, -228, -62]}, "second": {"300 K": [-458, -263, -90, -26], "600 K": [-541, -344, -192, -52], "900 K": [-622, -430, -238, -77]}, "third": {"300 K": [-469, -276, -118, -23], "600 K": [-573, -376, -158, -45], "900 K": [-579, -395, -206, -66]}}, "conductivity_over_relaxation_time_1e18_per_ohm_m_s": {"300 K": [0.058, 0.58, 5.3, 46], "600 K": [0.053, 0.53, 5.1, 45], "900 K": [0.051, 0.5, 4.9, 45]}, "conductivity_over_relaxation_time_by_axis_1e18_per_ohm_m_s": {"best conducting": {"300 K": [0.1, 1.0, 10, 88], "600 K": [0.099, 0.99, 9.7, 87], "900 K": [0.097, 0.96, 9.5, 86]}, "second": {"300 K": [0.039, 0.39, 3.1, 30], "600 K": [0.03, 0.3, 2.9, 30], "900 K": [0.029, 0.29, 2.9, 30]}, "third": {"300 K": [0.032, 0.31, 2.9, 18], "600 K": [0.029, 0.29, 2.6, 18], "900 K": [0.026, 0.25, 2.3, 18]}}, "undoped_seebeck_coefficient_microvolt_per_K": {"600 K": -55, "900 K": -50}, "undoped_seebeck_coefficient_with_scattering_by_density_of_states_microvolt_per_K": {"600 K": -43, "900 K": -216}, "undoped_seebeck_coefficient_by_axis_microvolt_per_K": {"best conducting": {"600 K": -518, "900 K": -386}, "second": {"600 K": 396, "900 K": 333}, "third": {"600 K": 107, "900 K": 67}}, "undoped_conductivity_over_relaxation_time_1e18_per_ohm_m_s": {"600 K": 5.1e-05, "900 K": 0.0051}, "undoped_conductivity_over_relaxation_time_by_axis_1e18_per_ohm_m_s": {"best conducting": {"600 K": 6.5e-05, "900 K": 0.0069}, "second": {"600 K": 5.5e-05, "900 K": 0.005}, "third": {"600 K": 3.2e-05, "900 K": 0.0033}}, "undoped_carriers_of_each_sign_per_cm3": {"600 K": 510000000000000.0, "900 K": 5.5e+16}, "fermi_level_above_the_conduction_band_bottom_eV": {"300 K": [-0.08, -0.01, 0.08, 0.4], "600 K": [-0.21, -0.09, 0.05, 0.4], "900 K": [-0.37, -0.19, 0.01, 0.39]}, "conductivity_mass_in_electron_masses": {"300 K": [0.48, 0.49, 0.53, 0.62], "600 K": [0.53, 0.53, 0.56, 0.62], "900 K": [0.56, 0.56, 0.57, 0.63]}, "seebeck_mass_in_electron_masses": {"300 K": [0.84, 0.85, 0.91, 0.77], "600 K": [0.88, 0.88, 0.89, 0.76], "900 K": [0.87, 0.87, 0.87, 0.75]}, "highest_power_factor_over_relaxation_time_1e10_W_per_m_K2_s": {"300 K": 6.9, "600 K": 18, "900 K": 29}, "doping_at_that_power_factor_per_cm3": {"300 K": 8e+19, "600 K": 2e+20, "900 K": 3e+20}, "seebeck_coefficient_at_that_power_factor_microvolt_per_K": {"300 K": -129, "600 K": -147, "900 K": -152}, "gap_of_these_bands_eV": 1.2}, "structure": {"cell": {"a": 5.176, "b": 5.104, "c": 7.56, "beta": 98.76}, "sites": [["Mg", "2a", 0, 0, 0], ["P", "4e", 0.2536, 0.206, 0.7536], ["P", "4e", 0.3975, 0.6086, 0.0994]], "relaxed_in": "r²SCAN", "starting_structure": "a measured one from the Crystallography Open Database"}, "ground_state": {"method": "r²SCAN", "program": "dft", "energy_above_hull_meV_per_atom": 0, "magnetic_order": "none"}, "notes_on_the_results": {"notes": ["The bands are r²SCAN's, corrected by a fit to HSE06's own levels at 63 k-points. Near the edges the fit misses a point that is left out of it by about 2 meV, on average.", "The bands have a gap of 1.20 eV, against a gap of 0.77 eV in r²SCAN with spin–orbit coupling.", "Within 0.3 eV of their bottom, the conduction bands have minima at a point near k = (0.11, 0, −0.19) (2 valleys). Here k is in the reciprocal axes of the conventional cell. Valleys with a barrier of under 15 meV between them count as one. Where two bands cross, the interpolation can make the crossing look like a valley.", "The sums count the calculated bands' states within 1.2 eV of the band edges, with BoltzTraP2's limit on the Fermi function's argument (fd._FD_XMAX) set to 60. For the second set, our script finds the mean squared velocity at each energy in bins of 0.005 meV, on up to eight randomly shifted k-meshes.", "BoltzTraP2 interpolated the bands from 479 k-points that symmetry leaves distinct, and misses further points near the edges by about 1 meV. As a check, the sums were repeated with those further points in the interpolation, with other random shifts. That changes the given tables of Seebeck coefficients and conductivities by 2% or less, with a coefficient's size taken as at least 86 μV/K and at most 500.", "The undoped values hang on the gap, and the coefficient above all on the assumption that electrons and holes have the same relaxation time. At 600 and 900 K they hold only for a perfect crystal, since a real one's defects can outnumber so few carriers. At 300 K so few carriers cross the gap that they aren't given.", "The remaining notes are on the crystal's structure and ground state.", "At its size, the gap in r²SCAN is typically 20 to 40% too narrow, by our tests, and can be under half the real one."]}, "run_times": {"this_property": ["r²SCAN+SOC single point with band energies, 6 runs (10 atoms, 90 k-points): from 10 s (bands at 16 k-points) to 27 s (bands at 200 k-points) on 16 vCPUs (AMD EPYC), summing to 1.7 min.", "Gaussian-process model of a hybrid's correction to the bands, 3 runs: 1 to 2 s each on 4 vCPUs (AMD EPYC), summing to 5 s.", "HSE06+SOC single point with band energies, 2 runs (10 atoms, 32 k-points, light settings): 73 s (bands at 20 k-points) and 2.3 min (bands at 27 k-points) on 16 vCPUs (AMD EPYC).", "BoltzTraP2, band interpolation and Boltzmann transport, 2 runs (10 atoms, 8 bands): 10 s (515 irreducible k-points) and 12 s (479 irreducible k-points) on 4 vCPUs (AMD EPYC).", "BoltzTraP2, band interpolation and search for valleys (10 atoms, 8 bands, 479 irreducible k-points): 4 s on 4 vCPUs (AMD EPYC).", "Together these used 86 vCPU-minutes."]}}